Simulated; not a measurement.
{"formula": "YSc3Cu2", "space_group": "Pmc2_1", "property": "plasma frequency and Fermi velocity", "method": {"name": "r²SCAN", "program": "The DFT code and BoltzTraP2 26.3.1", "known_error": "In our tests on 28 metals, its plasma frequencies missed the measured ones by 13% in the median and were mostly too high, most of all in the magnets Fe and FeSn, at 1.7 and 2.6 times the measured."}, "notes": ["BoltzTraP2 interpolated the bands from 978 irreducible k-points. The sums over the Fermi surface are at 300 K, without spin–orbit coupling. The plasma frequency is Drude's, unscreened. All electrons are taken to have one mean free path λ, which isn't calculated. Correlations that make electrons heavier are left out.", "These are the figures of the magnetic order that is given, and can change much with that order.", "The remaining notes are on the crystal's structure and ground state.", "r²SCAN can give a metal moments that are too large, or that the real one lacks, and can choose the wrong order."], "caution": "The crystal's structure or ground state is in some doubt; see the notes after the results.", "structure": {"cell": {"a": 3.48, "b": 9.02, "c": 8.187}, "sites": [["Y", "2a", 0, 0.0845, 0], ["Sc", "2a", 0, 0.3011, 0.3541], ["Sc", "2b", 0.5, 0.2156, 0.6713], ["Sc", "2b", 0.5, 0.4246, 0.026], ["Cu", "2a", 0, 0.42, 0.7407], ["Cu", "2b", 0.5, 0.089, 0.2903]], "relaxed_in": "r²SCAN", "starting_structure": "a calculated one from the Alexandria database"}, "values": {"plasma_frequency_eV": 1.89, "rms_fermi_velocity_1e5_m_per_s": 1.8, "resistivity_times_mean_free_path_1e-16_ohm_m2": 28.5, "lowest_plasma_frequency_eV": 1.35, "highest_plasma_frequency_eV": 2.41, "resistivity_times_mean_free_path_along_best_axis_1e-16_ohm_m2": 19.4, "resistivity_times_mean_free_path_along_worst_axis_1e-16_ohm_m2": 46.8, "spin_polarisation_of_current_percent": 1}, "ground_state": {"method": "r²SCAN", "program": "dft", "energy_above_hull_meV_per_atom": 62, "magnetic_order": "ferromagnetic", "kind_of_order_is_decided_in_this_method": false}, "notes_on_the_results": {"notes": ["The plasma frequency is 2.41 eV along a, 1.76 along c and 1.35 along b, with a root mean square of 1.89.", "The resistivity times λ is 19.4 × 10⁻¹⁶ Ω m² along a, 31.0 along c and 46.8 along b, with a harmonic mean of 28.5.", "The mean plasma frequency is 1.34 eV for the majority spin and 1.33 eV for the minority spin, which add in squares. In these sums the two spins have 0.66 and 0.24 states per eV and atom, with root-mean-square velocities of 1.50 and 2.44 × 10⁵ m/s. With one relaxation time, the current's spin polarisation is 1%, in favour of the majority spin.", "The remaining notes are on the crystal's structure and ground state.", "The magnetic order is undecided, since the lowest states are too close to rank with confidence."]}, "run_times": {"this_property": ["r²SCAN single point with band energies, 8 runs (12 atoms, 352 k-points, spin-polarised): from 32 s (bands at 65 k-points) to 2.9 min (bands at 489 k-points) on 16 vCPUs, summing to 13 min.", "BoltzTraP2, band interpolation and Boltzmann transport, 4 runs (12 atoms): from 5 s (20 bands, 156 irreducible k-points) to 13 s (21 bands, 978 irreducible k-points) on 4 vCPUs (AMD EPYC), summing to 33 s.", "Together these used 3.5 vCPU-hours."]}}